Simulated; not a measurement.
{"formula": "AlNSCl3", "space_group": "P2_1/c", "property": "relaxed structure and formation energy", "method": {"name": "r²SCAN+rVV10", "program": "dft", "known_error": "On crystals of molecules or chains in our tests, it missed measured formation enthalpies by 0.07 eV per atom and volumes by 3% on average. Its competing phases and elements may have used any of our builds. Put on one zero, their energies agreed within 0.13 meV per atom in nine of ten, but about one magnetic run in fifty ended in another state."}, "notes": ["A learned potential took the relaxation's first steps, and DFT finished it. No distortion of lower symmetry was looked for, except any that an order of spins or orbitals brings, so the crystal may be unstable against one.", "The hull is built from a list of measured and predicted phases of these elements, in the same method. Most of those were relaxed by a learned potential and then loosely by DFT, which in a few left the potential's cell as it was.", "The cohesive energy is relative to free atoms, and not to free molecules.", "A label such as Cl1 counts that element's sites, in the structure's order.", "The formation energy is relative to fcc Al, N₂ molecules, orthorhombic S₈ and Cl₂ molecules.", "Our list of phases has no other structure of this formula, so none was compared.", "In a crystal of molecules, the gap in r²SCAN+rVV10 was typically 35 to 45% narrower than by G₀W₀ in our tests."], "values": {"formation_energy_eV_per_atom": -1.064, "energy_above_hull_meV_per_atom": 180, "cohesive_energy_eV_per_atom": 3.66, "band_gap_eV": 2.76, "gap_is_direct": false, "least_direct_gap_eV": 2.79, "density_g_per_cm3": 2.11, "volume_Å3_per_atom": 23.48, "magnetic_order": "none", "dimensions_of_bonding": 0, "is_polar": false, "nearest_neighbours_Å": {"N–S": 1.65, "Al–N": 1.93, "Al–Cl": 2.1}, "neighbours": {"Al": "1 N at 1.93 Å and 3 Cl (1 at 2.10, 1 at 2.13 and 1 at 2.14 Å) [AlNCl₃ tetrahedron, angles 93 to 119°]", "N": "2 S at 1.65 Å (96° apart) and 1 Al at 1.93 Å", "S": "2 N at 1.65 Å (84° apart)", "Cl1": "1 Al at 2.13 Å", "Cl2": "1 Al at 2.10 Å", "Cl3": "1 Al at 2.14 Å"}, "lowest_mixture_of_other_formulas": [{"formula": "AlCl3", "space_group": "C2/m", "share_of_atoms": 0.667, "formation_energy_eV_per_atom": -1.856, "structure_is_from": "the Materials Project"}, {"formula": "N2", "space_group": "P4_2/mnm", "share_of_atoms": 0.167, "formation_energy_eV_per_atom": -0.047, "structure_is_from": "the Materials Project"}, {"formula": "S", "share_of_atoms": 0.167}], "energy_above_that_mixture_meV_per_atom": 180}, "structure": {"cell": {"a": 7.264, "b": 9.389, "c": 9.314, "beta": 117.49}, "sites": [["Al", "4e", 0.2609, 0.1318, 0.1606], ["N", "4e", 0.3958, 0.0439, 0.0463], ["S", "4e", 0.3488, 0.5351, 0.3744], ["Cl", "4e", 0.0872, 0.5271, 0.7086], ["Cl", "4e", 0.1095, 0.18, 0.5439], ["Cl", "4e", 0.4524, 0.6726, 0.1277]], "relaxed_in": "r²SCAN+rVV10", "before_relaxation": {"source": "a calculated one from the Materials Cloud three-dimensional crystals database, as copied in the data set Massive Atomic Diversity", "space_group": "P2_1/c", "cell": {"a": 7.229, "b": 9.67, "c": 9.446, "beta": 116.46}, "sites": [["Al", "4e", 0.2468, 0.13, 0.1474], ["N", "4e", 0.39, 0.0426, 0.041], ["S", "4e", 0.3539, 0.5359, 0.3744], ["Cl", "4e", 0.0703, 0.5216, 0.7008], ["Cl", "4e", 0.0994, 0.1842, 0.5412], ["Cl", "4e", 0.4654, 0.6679, 0.1467]]}}, "notes_on_the_results": {"notes": ["The strongest bonds, judged by their lengths, form separate Al₂N₂S₂Cl₆ groups, and the shortest contact between those is S–Cl at 2.95 Å.", "No moments survive from a start with parallel spins.", "The band gap is indirect, from a point near k = (0.06, 0.04, −0.26) to the zone-boundary point k = (0.5, 0.5, −0.5). The least direct gap lies at Γ. Here k is in the reciprocal axes of the conventional cell."]}, "run_times": {"relaxation_and_ground_state": ["The learned potential PET-MAD, first guess at the structure, which DFT may not use (24 atoms): 18 s on 4 vCPUs (AMD EPYC).", "r²SCAN+rVV10 single point (24 atoms, 20 k-points, spin-polarised): 9 s on 16 vCPUs (AMD EPYC).", "r²SCAN+rVV10 relaxation, 2 runs (24 atoms): 10 s (72 k-points, 2 steps) and 14 s (20 k-points, 9 steps) on 16 vCPUs (AMD EPYC).", "r²SCAN+rVV10 single point with band energies, 2 runs (24 atoms, 20 k-points): 16 s (bands at 30 k-points) and 21 s (bands at 72 k-points) on 16 vCPUs (Intel Xeon).", "Together these used 20 vCPU-minutes."]}}